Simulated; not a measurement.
{"formula": "Ho(TeO3)Cl", "space_group": "Pnma", "property": "band gap", "method": {"name": "HSE06, without phonons or spin–orbit coupling, but for the values that name the coupling", "program": "our DFT code"}, "notes": ["HSE06's band edges were sought on its k-mesh, at points where the ground state's bands lie at or near their edges, and where its own levels pointed to a narrower gap. So a place that symmetry doesn't fix is usually taken from those bands, and is only rough.", "Real 4f levels can lie within the gap, and absorb light below it.", "Coordinates of k are in the reciprocal axes of the conventional cell.", "The remaining notes are on the crystal's structure and ground state.", "Ho is calculated as trivalent, with its 4f electrons held in the core, so their moment and levels are left out. Its PAW file is pslibrary's, regenerated with an added f projector that was set by agreement with VASP.", "The ground state's values with spin–orbit coupling are our DFT code's without it, plus the changes that VASP finds in r²SCAN, since our DFT code can't add it with our PAW files that hold 4f electrons in the core."], "values": {"band_gap_eV": 5.29, "gap_type": "indirect", "valence_top_at": "near k = (0.33, 0, 0)", "conduction_bottom_at": "near k = (0.02, 0.32, 0.24)", "least_direct_gap_eV": 5.36, "least_direct_gap_at": "near k = (0.21, 0.31, 0.16)", "band_gap_with_spin_orbit_eV": 5.26, "least_direct_gap_with_spin_orbit_eV": 5.33}, "structure": {"cell": {"a": 7.381, "b": 6.936, "c": 9.04}, "sites": [["Ho", "4c", 0.0914, 0.25, 0.0362], ["Te", "4c", 0.1857, 0.25, 0.6306], ["Cl", "4c", 0.4239, 0.25, 0.1904], ["O", "4c", 0.2407, 0.25, 0.8299], ["O", "8d", 0.143, 0.5663, 0.0667]], "relaxed_in": "r²SCAN", "starting_structure": "a measured one from the Crystallography Open Database"}, "ground_state": {"method": "r²SCAN", "program": "our DFT code", "energy_above_hull_meV_per_atom": 0, "band_gap_eV": 4.4, "band_gap_with_spin_orbit_eV": 4.37, "magnetic_order_without_4f_moments": "none"}, "notes_on_the_results": {"notes": ["The gap with spin–orbit coupling is HSE06's, less the 0.03 eV that the coupling takes from the gap in VASP's r²SCAN on this structure. That is only an estimate. The least direct gap with it is estimated in the same way. The coupling can't be added in our DFT code, since our PAW files with 4f electrons in the core are only scalar-relativistic."], "on_the_method": {"known_error": "In our tests on crystals other than halides to which it gave 4 to 6 eV, HSE06 missed 14 measured band gaps by 0.4 eV on average, nearly always too narrow, and 28 edges of absorption by as much, either way."}}, "run_times": {"this_property": ["Our DFT code, HSE06 single point with band energies (24 atoms, 18 k-points, bands at 9 k-points): 5.3 min on 16 vCPUs (AMD EPYC)."]}}